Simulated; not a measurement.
{"formula": "Rb2AlF5", "space_group": "P4/mmm", "property": "refractive index and optical absorption", "method": {"name": "r²SCAN by independent particles, moved to HSE06's gap, without excitons, local fields, phonons or spin–orbit coupling", "program": "dft", "known_error": "In our tests on 54 crystals with direct gaps over 1.2 eV, it missed the refractive index measured below the gap by 3% on average, while Abbe numbers were about a quarter too high, and absorption near the edge was often only half the measured."}, "notes": ["The onsets rest on HSE06's gap, which is too narrow in such halides, and leave out excitons, which lower a real edge and so take back part of that error. In our tests on five, that gap lay from 1.5 eV under the measured edge of absorption to 0.3 above it.", "The remaining notes are on the crystal's structure and ground state.", "The gap of a halide in r²SCAN is typically 25 to 35% too narrow, by our tests."], "values": {"refractive_index_at_long_wavelengths": 1.37, "electronic_permittivity": 1.88, "refractive_index_at_589_nm": 1.38, "refractive_index_at_589_nm_by_polarisation": {"across c": 1.37, "along c": 1.38}, "birefringence_at_long_wavelengths": 0.006, "birefringence_at_589_nm": 0.007, "abbe_number": 120, "onset_of_direct_absorption_at_1_per_μm_eV": 8.78, "onset_above_band_gap_eV": 0.46, "onset_of_direct_absorption_at_10_per_μm_eV": 11.37, "direct_absorption_at_589_nm_per_μm": 0, "efficiency_of_an_ideal_solar_cell_0.5_μm_thick_by_direct_absorption_percent": 0.0}, "structure": {"cell": {"a": 6.199, "c": 3.752}, "sites": [["Rb", "2e", 0, 0.5, 0.5], ["Al", "1a", 0, 0, 0], ["F", "1b", 0, 0, 0.5], ["F", "4j", 0.2041, 0.2041, 0]], "relaxed_in": "r²SCAN", "starting_structure": "a calculated one, made by putting other elements into a structure from the Materials Project or the Crystallography Open Database and relaxing it with the learned potential PET-OMat"}, "ground_state": {"method": "r²SCAN", "program": "dft", "energy_above_hull_meV_per_atom": 0, "magnetic_order": "none"}, "notes_on_the_results": {"notes": ["Every transition is moved up by 1.17 eV, which makes the least direct gap 8.37 eV, as in HSE06. The band gap in HSE06 is 8.33 eV, and without phonons nothing is absorbed between the two.", "The transition across r²SCAN's least direct gap, at Γ, is forbidden or nearly so: its Kane energy 2|p|²/m is under 0.01 eV. The first transition at that point whose mean Kane energy is 1 eV or more lies 0.39 eV higher.", "Direct absorption that is under 1 per μm, but can still matter in a thick piece, begins at the least direct gap of 8.37 eV.", "Some polarisation reaches 1 per μm at 8.77 eV, and at 8.86 eV all of them do, a spread of 0.09 eV. By axis, it is first reached at 8.77 eV across c and 8.86 eV along c.", "Up to 15 eV, the mean ε₂, smoothed by 0.1 eV, has a peak of 1.8 at 13.2 eV."]}, "run_times": {"this_property": ["HSE06 single point with band energies (8 atoms, 45 k-points, bands at 5 k-points): 12 s on 16 vCPUs (Intel Xeon Platinum 8375C).", "r²SCAN single point with independent-particle optics (8 atoms, 128 k-points, 62 bands, k·p interpolation between the k-points): 60 s on 4 vCPUs (Intel Xeon).", "r²SCAN single point with independent-particle optics (8 atoms, 128 k-points, 1 k-point for the optics, 22 empty bands): 8 s on 4 vCPUs (Intel Xeon).", "Together these used 7.7 vCPU-minutes."]}}